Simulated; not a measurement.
{"formula": "Pd6ScO8", "space_group": "Fm-3m", "property": "electron–phonon coupling and superconductivity", "method": {"name": "Harmonic phonons and their coupling to the electrons by linear response in r²SCAN, without spin–orbit coupling, and then the isotropic Eliashberg equations, with an assumed μ* of 0.13, the conventional value (arXiv:cond-mat/9604124), which we take at the phonons' root mean square energy", "program": "dft", "known_error": "In our tests on 39 superconductors it gave 0.3 to 5.5 times the measured transition temperature, and typically 1.3 times, on 20 its λ was typically 1.5 times the value inferred from experiment, and a few metals that hardly superconduct, or don't, got transitions of up to 12 K."}, "notes": ["The mesh of phonons stands for a supercell 13 Å wide. The electrons' smearing of 0.4 eV, with which the phonons were calculated, can hide a weak charge-density wave. For the sums over the Fermi surface, the phonons and their coupling were interpolated onto a much denser mesh.", "A transition temperature of zero means that none was found down to 0.1 K."], "values": {"electron_phonon_coupling_lambda": 0.13, "lambda_by_the_element_that_moves": {"Pd": 0.09, "Sc": 0.01, "O": 0.03}, "three_lowest_branches_share_of_lambda_percent": 50, "most_strongly_coupled_share_of_the_zone_that_gives_half_of_lambda_percent": 39, "superconducting_temperature_K": 0.0, "superconducting_temperature_at_other_mu_star_K": {"0.10": 0, "0.16": 0}, "superconducting_temperature_anisotropic_K": 0.0, "sommerfeld_coefficient_with_phonon_enhancement_mJ_per_K2_per_mol_of_formula_units": 23, "states_of_both_spins_at_fermi_level_per_eV_per_atom": 0.56, "plasma_energy_eV": 1.5, "root_mean_square_fermi_speed_1e6_m_per_s": 0.15, "coupling_weighted_logarithmic_mean_phonon_energy_meV": 14, "coupling_weighted_root_mean_square_phonon_energy_meV": 29, "lambda_times_mean_square_phonon_energy_meV2": 110, "phonon_energy_below_which_half_of_lambda_lies_meV": 13, "highest_phonon_energy_meV": 80}, "structure": {"cell": {"a": 9.475}, "sites": [["Pd", "24d", 0, 0.25, 0.25], ["Sc", "4a", 0, 0, 0], ["O", "32f", 0.1363, 0.1363, 0.1363]], "relaxed_in": "r²SCAN", "starting_structure": "a guess, made by putting other elements into another crystal's structure, and relaxing or resizing it with learned potentials"}, "ground_state": {"method": "r²SCAN", "program": "dft", "energy_above_hull_meV_per_atom": 20, "magnetic_order": "none"}, "notes_on_the_results": {"notes": ["With an eighth of the points on the mesh for the Fermi surface, λ comes out within 1%. The density of states on the mesh for the Fermi surface is 7% above the converged one, so λ is probably about as much too high. The figure that is given for the states at the Fermi level is the converged one, and not the mesh's. There were 2 runs, in which the phonons' mesh, the k-points and the Fermi surface's mesh stood for supercells of the following widths. At 13, 27 and 80 Å, the Fermi surface wasn't well resolved, and λ was 0.13. The run at 13, 27 and 107 Å gave this result. The phonons' own mesh wasn't refined.", "The remaining notes are on the crystal's structure and ground state.", "The ground state's Fermi level lies about 0.2 eV below a gap of about 1.5 eV, with 1 hole between them for every 15 atoms."]}, "run_times": {"this_property": ["r²SCAN single point, 2 runs (15 atoms): 8 s (4×4×4 k-mesh) and 25 s (432 k-points) on 4 vCPUs (Intel Xeon).", "r²SCAN relaxation (15 atoms, 6×6×6 k-mesh, 2 steps): 5 s on 16 vCPUs (Intel Xeon).", "r²SCAN DFPT electron–phonon coupling with its ground state, Boltzmann resistivity and Eliashberg equations (15 atoms, 4×4×4 k-mesh, 2×2×2 q-mesh, 12×12×12 fine k- and q-mesh): 32 min on 16 vCPUs (Intel Xeon).", "r²SCAN DFPT electron–phonon coupling with its ground state, Boltzmann resistivity and Eliashberg equations (15 atoms, 4×4×4 k-mesh, 2×2×2 q-mesh, 16×16×16 fine k- and q-mesh): 13 min on 60 vCPUs (Intel Xeon).", "Together these used 22 vCPU-hours."]}}